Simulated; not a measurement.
{"formula": "Sr2AlNbO6", "space_group": "Fm-3m", "property": "electric field gradients and quadrupole couplings", "method": {"name": "r²SCAN", "program": "dft", "known_error": "In our tests on 74 crystals, 83 quadrupole couplings of various elements lay typically 10% from the measured ones, and within 25% four times in five, though small ones can be far off."}, "notes": ["The gradients are for atoms at rest. Vzz is the tensor's principal value of largest size. A coupling is the size of eQVzz/h, for the isotope's tabulated quadrupole moment Q (Stone, IAEA, INDC(NDS)-0833, 2021).", "The remaining notes are on the crystal's structure and ground state.", "In a wide-gap oxide of Ti, V, Nb, Ta, Mo or W, the gap in r²SCAN is typically 0 to 15% below the measured edge of absorption, by our tests."], "values": {"sites": {"Sr": {"Vzz_1e21_V_per_m2": 0.0}, "Al": {"Vzz_1e21_V_per_m2": 0.0}, "Nb": {"Vzz_1e21_V_per_m2": 0.0}, "O": {"Vzz_1e21_V_per_m2": 1.79, "asymmetry": 0.0, "Vzz_axis": "along ⟨100⟩ (along its bonds to Al and Nb)", "isotope": "17O", "quadrupole_coupling_size_MHz": 1.11, "highest_NQR_line_MHz": 0.333}}}, "structure": {"cell": {"a": 7.787}, "sites": [["Sr", "8c", 0.25, 0.25, 0.25], ["Al", "4a", 0, 0, 0], ["Nb", "4b", 0.5, 0.5, 0.5], ["O", "24e", 0.2455, 0, 0]], "relaxed_in": "r²SCAN", "starting_structure": "a calculated one from the Materials Cloud three-dimensional crystals database, as copied in the data set Massive Atomic Diversity"}, "ground_state": {"method": "r²SCAN", "program": "dft", "energy_above_hull_meV_per_atom": 0, "magnetic_order": "none"}, "notes_on_the_results": {"notes": ["By Löwdin's projections, O's p orbital along the axis of Vzz holds 1.64 electrons, and the two across it 1.69 each on average. These counts move charge from anions to cations, so they compare only between sites with like neighbours, and to about 0.03 electron. So small an imbalance says little about the gradient."]}, "run_times": {"this_property": ["r²SCAN single point with electric field gradients (10 atoms, 7×7×7 k-mesh): 4 s on 4 vCPUs (AMD EPYC).", "r²SCAN single point (10 atoms, 7×7×7 k-mesh): 4 s on 4 vCPUs (AMD EPYC).", "Together these used 32 vCPU-seconds."]}}